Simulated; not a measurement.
{"formula": "NbW2Mo8", "space_group": "C2/m", "property": "electric field gradients and quadrupole couplings", "method": {"name": "r²SCAN", "program": "dft", "known_error": "In our tests on 74 crystals, 83 quadrupole couplings of various elements lay typically 10% from the measured ones, and within 25% four times in five, though small ones can be far off."}, "notes": ["Spin–orbit coupling is left out, which can move the gradients at and beside W. In our tests it moved some heavy elements' by next to nothing, and Bi's in Bi₂Se₃ by over half."], "caution": "Some of these results are doubtful; see the notes after them.", "values": {"sites": null}, "structure": {"cell": {"a": 13.054, "b": 4.479, "c": 6.897, "beta": 120.03}, "sites": [["Nb", "2a", 0, 0, 0], ["W", "4i", 0.2722, 0, 0.364], ["Mo", "4i", 0.091, 0, 0.4557], ["Mo", "4i", 0.1829, 0, 0.9075], ["Mo", "4i", 0.3621, 0, 0.8171], ["Mo", "4i", 0.4549, 0, 0.2743]], "relaxed_in": "r²SCAN", "starting_structure": "a calculated one from the Alexandria database"}, "ground_state": {"method": "r²SCAN", "program": "dft", "energy_above_hull_meV_per_atom": 4, "magnetic_order": "none"}, "notes_on_the_results": {"notes": ["The gradients are for atoms at rest. Vzz is the tensor's principal value of largest size, in 10²¹ V/m², and η its asymmetry. C_Q is the size of eQVzz/h, for ⁹³Nb, which has spin 9/2 and Q = −320 mb (Stone, IAEA, INDC(NDS)-0833, 2021). A site's number counts its element's sites in the structure's order. None is given as a value, since a gradient at Nb didn't settle.", "The gradient at Nb didn't settle, since its Vzz of about −0.23 changes by 0.27 on a coarser mesh of k-points.", "Vzz at other sites: W −2.91, Mo1 +1.35, Mo2 +0.99, Mo3 −0.65, Mo4 +1.61. Vzz at Mo3 is unsure, since it changes much with the k-points.", "At another element's site that isn't called unsure, a coarser mesh of k-points may change the gradient by up to a quarter, or by 0.04 × 10²¹ V/m² where it is small."]}, "run_times": {"this_property": ["r²SCAN single point with electric field gradients, 2 runs (11 atoms): 13 s (560 k-points) and 24 s (1,125 k-points) on 16 vCPUs (AMD EPYC)."]}}